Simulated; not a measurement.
{"formula": "Tl3UGe2Te6", "space_group": "C2/m", "property": "effective masses", "method": {"name": "r²SCAN+rVV10 without spin–orbit coupling or phonons, as the bare bands' conductivity masses, averaged over each edge's carriers at 300 K", "program": "The DFT code and BoltzTraP2 26.3.1", "known_error": "We have no test on magnets or on f bands, whose masses depend strongly on the functional."}, "notes": ["A carrier's mass is the harmonic mean over directions.", "The distance to the next band is the least at one k-point, among the states within 0.1 eV of the edge.", "The moments are held in their order, which a real crystal may have lost at 300 K. Another order, even of nearly the same energy, can halve or double a heavy mass.", "In reality an actinide's 5f bands are much changed by spin–orbit coupling and by correlation, which are left out, so the figures for any edge that is made of them are only a rough guide.", "The remaining notes are on the crystal's structure and ground state.", "A partly filled 5f shell has several states in r²SCAN, and a calculation can end in one that is up to 0.1 eV per atom above the lowest, with another gap and another ranking of the magnetic orders.", "The ground state's moments on uranium are the spins alone, without the orbital moments that spin–orbit coupling brings. The real moments on uranium, and their order, may be quite different, or they may vanish.", "r²SCAN+rVV10 can choose the wrong magnetic order, or give one to a crystal that really has none."], "caution": "The crystal's structure or ground state is in some doubt; see the notes after the results.", "structure": {"cell": {"a": 7.578, "b": 13.116, "c": 8.215, "beta": 107.87}, "sites": [["Tl", "2a", 0, 0, 0], ["Tl", "4g", 0, 0.3332, 0], ["U", "2d", 0, 0.5, 0.5], ["Ge", "4h", 0, 0.1677, 0.5], ["Te", "4i", 0.2384, 0, 0.7098], ["Te", "8j", 0.2346, 0.3337, 0.7064]], "relaxed_in": "r²SCAN+rVV10", "starting_structure": "a calculated one from the Alexandria database"}, "values": {"electron_mass_mₑ": 2.2, "electron_masses_by_direction_mₑ": {"along b": 1.4, "at 2° from the normal to the bc plane": 2.0, "at 2° from c": 6.0}, "electron_density_of_states_mass_mₑ": 3.2, "effective_density_of_conduction_states_at_300_K_per_cm3": 1.4e+20, "distance_to_the_next_conduction_band_of_its_spin_eV": 0.0, "hole_mass_mₑ": 0.98, "hole_masses_by_direction_mₑ": {"along b": 0.82, "at 18° from [101]": 0.97, "at 13° from [10−1]": 1.2}, "hole_density_of_states_mass_mₑ": 0.85, "effective_density_of_valence_states_at_300_K_per_cm3": 2e+19, "distance_to_the_next_valence_band_of_its_spin_eV": 0.12}, "ground_state": {"method": "r²SCAN+rVV10", "program": "dft", "energy_above_hull_meV_per_atom": 41, "magnetic_order": "antiferromagnetic"}, "notes_on_the_results": {"notes": ["The magnetic cell is twice as large as the crystal's primitive cell. That folds the bands, so the next band can be the same one, brought from another wavevector.", "The remaining notes are on the crystal's structure and ground state.", "The ground state's band edges weren't searched for again with spin–orbit coupling, so its gap with that may be too wide.", "In r²SCAN+rVV10, a gap as narrow as this crystal's is often half the real one, or less."]}, "run_times": {"this_property": ["r²SCAN+rVV10 single point with band energies, 6 runs (24 atoms, 147 k-points, spin-polarised): from 1.9 min (bands at 24 k-points) to 7.6 min (bands at 166 k-points) on 16 vCPUs, summing to 29 min.", "BoltzTraP2, band interpolation and Boltzmann transport (24 atoms, 16 bands, 566 irreducible k-points): 11 s on 4 vCPUs (Intel Xeon).", "Together these used 7.8 vCPU-hours."]}}